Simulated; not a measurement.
{"series": "Responses to fields and strains: Hf0.5Zr0.5O2 with n Sr on cation sites and n anion vacancies, in a cell of 32 formula units, as a (001) film at -2% strain", "what_changes": "the number n", "about": "These values are gathered from the members' own records, and the series may have further members that aren't given here. A pair of members is compared in the methods that have both. The methods disagree on it if two put it in opposite orders, each by more than any stated margin, and it's otherwise too close to tell if one is within that margin. Signs are counted likewise. A percentage is null where the mean size is within the margin. Agreement between methods doesn't show that they're right.", "quantities": [{"quantity": "the polar phase's static permittivity normal to the film", "methods_and_checks": ["DFT, for one domain at 0 K, from structures that the learned potential PET-MAD proposed. Each functional has its own relaxations. Against measurements, the static permittivity of stress-free cells in r²SCAN+rVV10 had errors of −31 to +145% (8 values) in HfO2 and its alloys and −11 to +27% (6 values) in ZrO2 and its alloys."], "members": [{"member": "n = 0 (Hf16Zr16O64)", "r²SCAN+rVV10": 22.9, "r²SCAN": 23.4, "PBEsol": 23.7, "LDA": 22.4}, {"member": "n = 1 (Zr16Hf15SrO63)", "r²SCAN+rVV10": 24.1, "r²SCAN": 24.5, "PBEsol": 24.9, "LDA": 24.0}, {"member": "n = 2 (Hf15Zr15Sr2O62)", "r²SCAN+rVV10": 25.1, "r²SCAN": 25.5, "PBEsol": 25.9, "LDA": 25.4}], "agreement": {"margin": 0.3, "all methods": {"on_each_member's_sign": {"agree": 3, "disagree": 0}, "on_each_pair's_order": {"agree": 3, "disagree": 0}}, "r²SCAN against r²SCAN+rVV10": {"on_each_member's_sign": {"agree": 3, "disagree": 0}, "on_each_pair's_order": {"agree": 3, "disagree": 0}, "mean_difference": 0.433, "mean_absolute_difference_as_percent_of_the_mean_size": 1.8, "mean_absolute_difference_in_changes_between_members_as_percent_of_their_mean_size": 4.5}, "PBEsol against r²SCAN+rVV10": {"on_each_member's_sign": {"agree": 3, "disagree": 0}, "on_each_pair's_order": {"agree": 3, "disagree": 0}, "mean_difference": 0.8, "mean_absolute_difference_as_percent_of_the_mean_size": 3.3, "mean_absolute_difference_in_changes_between_members_as_percent_of_their_mean_size": 0.0}, "LDA against r²SCAN+rVV10": {"on_each_member's_sign": {"agree": 3, "disagree": 0}, "on_each_pair's_order": {"agree": 3, "disagree": 0}, "mean_difference": -0.1, "mean_absolute_difference_as_percent_of_the_mean_size": 1.2, "mean_absolute_difference_in_changes_between_members_as_percent_of_their_mean_size": 36.4}}}, {"quantity": "the polar phase's e33, in C/m²", "methods_and_checks": ["DFT, for one domain at 0 K, from structures that the learned potential PET-MAD proposed. Each functional has its own relaxations. Signs are for an axis along the polarisation, as counted from the fluorite structure. This quantity wasn't checked against measurements in HfO2 or ZrO2."], "members": [{"member": "n = 0 (Hf16Zr16O64)", "r²SCAN+rVV10": -0.9, "r²SCAN": -0.71, "PBEsol": -0.82, "LDA": -1.05}, {"member": "n = 1 (Zr16Hf15SrO63)", "r²SCAN+rVV10": -0.97, "r²SCAN": -0.74, "PBEsol": -0.86, "LDA": -1.16}, {"member": "n = 2 (Hf15Zr15Sr2O62)", "r²SCAN": -0.79, "PBEsol": -0.93, "LDA": -1.29}]}, {"quantity": "the polar phase's d33 with its plane clamped, in pm/V", "methods_and_checks": ["DFT, for one domain at 0 K, from structures that the learned potential PET-MAD proposed. Each functional has its own relaxations. Signs are for an axis along the polarisation, as counted from the fluorite structure. This quantity wasn't checked against measurements in HfO2 or ZrO2."], "members": [{"member": "n = 0 (Hf16Zr16O64)", "r²SCAN+rVV10": -2.13, "r²SCAN": -1.66, "PBEsol": -2.01, "LDA": -2.47}, {"member": "n = 1 (Zr16Hf15SrO63)", "r²SCAN+rVV10": -2.46, "r²SCAN": -1.85, "PBEsol": -2.25}, {"member": "n = 2 (Hf15Zr15Sr2O62)", "r²SCAN": -2.15, "PBEsol": -2.61, "LDA": -3.46}]}, {"quantity": "the tetragonal phase's static permittivity normal to the film, with its fourfold axis along the film's normal", "methods_and_checks": ["DFT, for one domain at 0 K, from structures that the learned potential PET-MAD proposed. Each functional has its own relaxations. Against measurements, the static permittivity of stress-free cells in r²SCAN+rVV10 had errors of −31 to +145% (8 values) in HfO2 and its alloys and −11 to +27% (6 values) in ZrO2 and its alloys."], "members": [{"member": "n = 0 (Hf16Zr16O64)", "r²SCAN+rVV10": 17.3, "r²SCAN": 17.2, "PBEsol": 18.5, "LDA": 18.8}, {"member": "n = 1 (Zr16Hf15SrO63)", "note": "In r²SCAN the tetragonal cell has distorted with the cell's own period, and only 48% of the Hf and Zr that could have eight bonds keep them. That can halve its permittivity. The other methods are in a less distorted form. The tetragonal phase's ions don't respond linearly to fields of ±1 MV/cm in r²SCAN+rVV10, so its linear values may hold only for much smaller ones.", "r²SCAN+rVV10": 21.8, "r²SCAN": 21.6, "PBEsol": 22.7, "LDA": 21.6}, {"member": "n = 2 (Hf15Zr15Sr2O62)", "note": "In every method the tetragonal cell has distorted with the cell's own period, and only 36 to 40% of the Hf and Zr that could have eight bonds keep them. That can halve its permittivity.", "r²SCAN+rVV10": 27.2, "r²SCAN": 27.4, "PBEsol": 28.0, "LDA": 26.3}], "agreement": {"margin": 0.3, "all methods": {"on_each_member's_sign": {"agree": 3, "disagree": 0}, "on_each_pair's_order": {"agree": 3, "disagree": 0}}, "r²SCAN against r²SCAN+rVV10": {"on_each_member's_sign": {"agree": 3, "disagree": 0}, "on_each_pair's_order": {"agree": 3, "disagree": 0}, "mean_difference": -0.0333, "mean_absolute_difference_as_percent_of_the_mean_size": 0.8, "mean_absolute_difference_in_changes_between_members_as_percent_of_their_mean_size": 4.0}, "PBEsol against r²SCAN+rVV10": {"on_each_member's_sign": {"agree": 3, "disagree": 0}, "on_each_pair's_order": {"agree": 3, "disagree": 0}, "mean_difference": 0.967, "mean_absolute_difference_as_percent_of_the_mean_size": 4.4, "mean_absolute_difference_in_changes_between_members_as_percent_of_their_mean_size": 4.0}, "LDA against r²SCAN+rVV10": {"on_each_member's_sign": {"agree": 3, "disagree": 0}, "on_each_pair's_order": {"agree": 3, "disagree": 0}, "mean_difference": 0.133, "mean_absolute_difference_as_percent_of_the_mean_size": 3.9, "mean_absolute_difference_in_changes_between_members_as_percent_of_their_mean_size": 24.2}}}, {"quantity": "the monoclinic phase's static permittivity normal to the film, with its long axis (when stress-free) along the film's normal and its twofold axis in the film's plane", "methods_and_checks": ["DFT, for one domain at 0 K, from structures that the learned potential PET-MAD proposed. Each functional has its own relaxations. Against measurements, the static permittivity of stress-free cells in r²SCAN+rVV10 had errors of −31 to +145% (8 values) in HfO2 and its alloys and −11 to +27% (6 values) in ZrO2 and its alloys."], "members": [{"member": "n = 0 (Hf16Zr16O64)", "r²SCAN+rVV10": 15.1, "r²SCAN": 15.4, "PBEsol": 15.6, "LDA": 14.9}, {"member": "n = 1 (Zr16Hf15SrO63)", "r²SCAN+rVV10": 15.5, "r²SCAN": 15.7, "PBEsol": 16.0, "LDA": 15.2}, {"member": "n = 2 (Hf15Zr15Sr2O62)", "r²SCAN+rVV10": 15.8, "r²SCAN": 16.0, "PBEsol": 16.3, "LDA": 15.4}], "agreement": {"margin": 0.2, "all methods": {"on_each_member's_sign": {"agree": 3, "disagree": 0}, "on_each_pair's_order": {"agree": 2, "disagree": 0, "too_close_to_tell": 1}}, "r²SCAN against r²SCAN+rVV10": {"on_each_member's_sign": {"agree": 3, "disagree": 0}, "on_each_pair's_order": {"agree": 3, "disagree": 0}, "mean_difference": 0.233, "mean_absolute_difference_as_percent_of_the_mean_size": 1.5, "mean_absolute_difference_in_changes_between_members_as_percent_of_their_mean_size": 14.3}, "PBEsol against r²SCAN+rVV10": {"on_each_member's_sign": {"agree": 3, "disagree": 0}, "on_each_pair's_order": {"agree": 3, "disagree": 0}, "mean_difference": 0.5, "mean_absolute_difference_as_percent_of_the_mean_size": 3.2, "mean_absolute_difference_in_changes_between_members_as_percent_of_their_mean_size": 0.0}, "LDA against r²SCAN+rVV10": {"on_each_member's_sign": {"agree": 3, "disagree": 0}, "on_each_pair's_order": {"agree": 2, "disagree": 0, "too_close_to_tell": 1}, "mean_difference": -0.3, "mean_absolute_difference_as_percent_of_the_mean_size": 1.9, "mean_absolute_difference_in_changes_between_members_as_percent_of_their_mean_size": 28.6}}}]}